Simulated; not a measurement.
{"formula": "InVSe2", "space_group": "P-6m2", "property": "electron–phonon coupling and superconductivity", "method": {"name": "An attempt at harmonic phonons and their coupling to the electrons by linear response in r²SCAN, without spin–orbit coupling, and then at the isotropic Eliashberg equations, with an assumed μ* of 0.13, the conventional value (arXiv:cond-mat/9604124), which we take at the phonons' root mean square energy", "program": "dft", "known_error": "In our tests on 39 superconductors it gave 0.3 to 5.5 times the measured transition temperature, and typically 1.3 times, on 20 its λ was typically 1.5 times the value inferred from experiment, and a few metals that hardly superconduct, or don't, got transitions of up to 12 K."}, "notes": ["Spin fluctuations are left out, and if they are strong here they would lower the transition, or remove it.", "In our test, V and two compounds of Ni got three to five times their measured transitions, and other crystals that are rich in V, Cr or Ni may too.", "The remaining notes are on the crystal's structure and ground state.", "Without a U, r²SCAN can turn an insulating sulfide or selenide with moments into a metal, as r²SCAN did GaV₄S₈ in our tests, though most such metals had no gap in HSE06 either.", "r²SCAN can give a metal moments that are too large, or that the real one lacks, and can choose the wrong order."], "caution": "Some of these results are doubtful; see the notes after them.", "values": {"electron_phonon_coupling_lambda": null, "superconducting_temperature_K": null}, "structure": {"cell": {"a": 3.375, "c": 9.164}, "sites": [["In", "1a", 0, 0, 0], ["V", "1d", "1/3", "2/3", 0.5], ["Se", "2g", 0, 0, 0.3305]], "relaxed_in": "r²SCAN", "starting_structure": "a calculated one, made by putting other elements into a structure from the Materials Project or the Crystallography Open Database and relaxing it with the learned potential PET-OMat"}, "ground_state": {"method": "r²SCAN", "program": "dft", "energy_above_hull_meV_per_atom": 180, "magnetic_order": "antiferromagnetic"}, "notes_on_the_results": {"notes": ["No value is given. The ground state has moments, which a run in PBEsol didn't keep, and this calculation is of the crystal without them.", "The run for the linear response has 2.9 times as many states at the Fermi level as the ground state's, so its coupling could be that of another state. Relaxed again, its volume is 3.7% smaller. The run's numbers follow all the same. They may be far off.", "The DFT code relaxed the crystal again in r²SCAN, where its volume is 3.7% smaller. Linear response gave its harmonic phonons and their coupling to the electrons, on a mesh that stands for a supercell 17 Å wide. The electrons' smearing of 0.4 eV, with which the phonons were calculated, can hide a weak charge-density wave. For the sums over the Fermi surface, the phonons and their coupling were interpolated onto a much denser mesh.", "Coupling: λ = 0.60, with 0.53 states per eV per atom at r²SCAN's Fermi level. The phonons that couple have a logarithmic mean of 12.1 meV and a root mean square of 19.7 meV, so λ⟨ω²⟩ = 235 meV². That product goes inversely as the mass of the atoms that move, so it weighs light atoms most, and compares the strength of scattering only between crystals of like masses. The highest phonon is 46.6 meV.", "Phonons under 14.5 meV give half of λ. By wavevector, the 37% of the zone that couples most strongly gives half. The three lowest of the 12 branches give 40%. By the atoms that move, In gives 0.24, V gives 0.15 and Se gives 0.21.", "Transition: the isotropic Eliashberg equations give 1.9 K with an assumed repulsion of μ* = 0.13 at the phonons' root mean square energy, 2.8 K with 0.10 and 1.2 K with 0.16. McMillan's formula gives 2.3 K, and Allen and Dynes's 2.4 K.", "The anisotropic equations, which let the gap vary over the Fermi surface as it can in a clean crystal, and follow the density of states away from the Fermi level, give 2.6 K. At a quarter of that temperature, the middle 90% of the states at the Fermi level have gaps of 0.14 to 0.46 meV, a spread of 94% of their mean. They fall into two groups, with about 30% of the states near 0.17 and the rest near 0.41 meV.", "The coupling makes the electrons 1 + λ = 1.60 times as heavy, and with that their heat capacity over the temperature is γ = 7.96 mJ/(mol K²) per formula unit. The bands alone give a plasma energy of E = 3.2 eV and a Fermi speed of v = 0.41 × 10⁶ m/s, in the mean over directions. Without defects, the London penetration depth is then ħc√(1 + λ)/E = 77 nm. Mitrović's fit gives a superconducting gap of Δ = 0.286 meV for the isotropic transition, and so a coherence length of ħv/(πΔ(1 + λ)) = 185 nm. The isotropic gap and coherence length may be far off in a crystal with two groups of gaps.", "With an eighth of the points on the mesh for the Fermi surface, λ comes out 2% higher, and the transition 0.1 K higher. The full mesh's density of states is within 3% of the converged one. There were 3 runs, in which the phonons' mesh, the k-points and the Fermi surface's mesh stood for supercells of the following widths. At 13, 27 and 80 Å, a calculated phonon was imaginary, at 2.0i meV, and λ was 0.65. At 13, 40 and 80 Å, λ was 0.60. The run at 17, 50 and 100 Å gave this result. Since another run had very soft or imaginary phonons, the crystal may be nearly unstable, and the result is rougher than usual.", "The remaining notes are on the crystal's structure and ground state.", "In its magnetic order, a distortion strains the crystal by up to 0.4% and shifts atoms by up to 0.03 Å, which is averaged out in the structure that is given."]}, "run_times": {"this_property": ["r²SCAN single point (4 atoms, 147 k-points): 4 s on 4 vCPUs (AMD EPYC).", "r²SCAN relaxation (4 atoms, 484 k-points, 5 steps): 7 s on 4 vCPUs (AMD EPYC).", "r²SCAN relaxation (4 atoms, 3,200 k-points, 5 steps): 10 s on 16 vCPUs (Intel Xeon).", "r²SCAN DFPT electron–phonon coupling with its ground state, Boltzmann resistivity and Eliashberg equations (4 atoms, 256 k-points, 32-point q-mesh, 6,912-point fine k- and q-mesh): 3.5 min on 16 vCPUs (AMD EPYC).", "r²SCAN DFPT electron–phonon coupling with its ground state, Boltzmann resistivity and Eliashberg equations, 2 runs (4 atoms): 4.7 min (864 k-points, 32-point q-mesh, 6,912-point fine k- and q-mesh) and 5.3 min (1,350 k-points, 50-point q-mesh, 10,800-point fine k- and q-mesh) on 60 vCPUs (Intel Xeon).", "Together these used 11 vCPU-hours."]}}